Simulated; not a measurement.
{"formula": "Rh2SiSb", "space_group": "Pmn2_1", "property": "electric field gradients and quadrupole couplings", "method": {"name": "r²SCAN", "program": "dft", "known_error": "In our tests on 74 crystals, 83 quadrupole couplings of various elements lay typically 10% from the measured ones, and within 25% four times in five, though small ones can be far off."}, "notes": ["The gradients are for atoms at rest. Vzz is the tensor's principal value of largest size. A coupling is the size of eQVzz/h, for the isotope's tabulated quadrupole moment Q (Stone, IAEA, INDC(NDS)-0833, 2021). A site's number counts its element's sites in the structure's order.", "Spin–orbit coupling is left out, which can move the gradients at and beside Sb. In our tests it moved some heavy elements' by next to nothing, and Bi's in Bi₂Se₃ by over half."], "caution": "Some of these results are doubtful; see the notes after them.", "structure": {"cell": {"a": 3.627, "b": 5.701, "c": 6.279}, "sites": [["Rh", "2a", 0, 0.2307, 0], ["Rh", "2a", 0, 0.7639, 0.1085], ["Si", "2a", 0, 0.0518, 0.3931], ["Sb", "2a", 0, 0.567, 0.7276]], "relaxed_in": "r²SCAN", "starting_structure": "a calculated one from the Open Quantum Materials Database"}, "values": {"sites": {"Rh1": {"Vzz_1e21_V_per_m2": 2.95, "asymmetry": 0.99}, "Rh2": {"Vzz_1e21_V_per_m2": -4.65, "asymmetry": 0.23}, "Si": {"Vzz_1e21_V_per_m2": 3.24, "asymmetry": 0.71}, "Sb": {"Vzz_1e21_V_per_m2": -14.1, "asymmetry": 0.41, "Vzz_axis": "at 14° to its shortest bond (to Rh)", "isotope": "121Sb", "quadrupole_coupling_size_MHz": 185, "highest_NQR_line_MHz": 53.8}}}, "ground_state": {"method": "r²SCAN", "program": "dft", "energy_above_hull_meV_per_atom": 93, "magnetic_order": "none"}, "notes_on_the_results": {"notes": ["By Löwdin's projections, Sb's p orbital along the axis of Vzz holds 1.13 electrons, and the two across it 1.03 each on average. These counts move charge from anions to cations, so they compare only between sites with like neighbours, and to about 0.03 electron. In our tests an imbalance of under 0.2 electron followed the gradient poorly.", "At Rh1, Rh2 and Si, a coarser mesh of k-points may change the gradient by up to a quarter, or by 0.04 × 10²¹ V/m² where it is small.", "Where the asymmetry is near 1, Vzz's sign and axis say little."]}, "run_times": {"this_property": ["r²SCAN single point with electric field gradients, 2 runs (8 atoms): 28 s (1,456 k-points) and 35 s (2,880 k-points) on 16 vCPUs (Intel Xeon).", "r²SCAN single point (8 atoms, 672 k-points): 95 s on 4 vCPUs (Intel Xeon).", "Together these used 23 vCPU-minutes."]}}